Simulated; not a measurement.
{"formula": "MgBe2As2", "space_group": "P-3m1", "property": "effective masses", "method": {"name": "r²SCAN without spin–orbit coupling or phonons, as the bare bands' conductivity masses, averaged over each edge's carriers at 300 K", "program": "The DFT code and BoltzTraP2 26.3.1", "known_error": "In our tests against HSE06 with spin–orbit coupling, r²SCAN's mean masses were 8% off for the electrons of 12 semiconductors and 13% off for the holes of nine, which were mostly too light."}, "notes": ["A carrier's mass is the harmonic mean over directions.", "The distance to the next band is the least at one k-point, among the states within 0.1 eV of the edge.", "Spin–orbit coupling splits a degenerate valence top, and can make the holes' density-of-states mass lighter."], "structure": {"cell": {"a": 3.779, "c": 6.416}, "sites": [["Mg", "1a", 0, 0, 0], ["Be", "2d", "1/3", "2/3", 0.375], ["As", "2d", "1/3", "2/3", 0.7362]], "relaxed_in": "r²SCAN", "starting_structure": "a calculated one from the Materials Project"}, "values": {"electron_mass_mₑ": 0.31, "electron_masses_by_direction_mₑ": {"in the ab plane": 0.37, "along c": 0.24}, "electron_density_of_states_mass_mₑ": 0.5, "effective_density_of_conduction_states_at_300_K_per_cm3": 9e+18, "conduction_bottom_at": "K", "distance_to_the_next_conduction_band_eV": 4.68, "hole_mass_mₑ": 0.59, "hole_masses_by_direction_mₑ": {"in the ab plane": 0.47, "along c": 1.2}, "hole_density_of_states_mass_mₑ": 1.1, "effective_density_of_valence_states_at_300_K_per_cm3": 2.7e+19, "valence_top_at": "Γ", "distance_to_the_next_valence_band_eV": 0.0}, "ground_state": {"method": "r²SCAN", "program": "dft", "energy_above_hull_meV_per_atom": 0, "magnetic_order": "none"}, "notes_on_the_results": {"notes": ["Two bands meet at the valence top.", "The remaining notes are on the crystal's structure and ground state.", "At its size, the gap in r²SCAN is typically 20 to 40% too narrow, by our tests, and can be under half the real one."]}, "run_times": {"this_property": ["r²SCAN single point with band energies, 5 runs (5 atoms, 320 k-points): from 7 s (bands at 94 k-points) to 10 s (bands at 206 k-points) on 4 vCPUs (AMD EPYC), summing to 41 s.", "BoltzTraP2, band interpolation and Boltzmann transport (5 atoms, 4 bands, 465 irreducible k-points): 11 s on 4 vCPUs (Intel Xeon).", "Together these used 3.5 vCPU-minutes."]}}